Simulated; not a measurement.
{"formula": "PrRu4P12", "space_group": "Im-3", "property": "electric field gradients and quadrupole couplings", "method": {"name": "r²SCAN", "program": "our DFT code", "known_error": "In our tests on 74 crystals, 83 quadrupole couplings of various elements lay typically 10% from the measured ones, and within 25% four times in five, though small ones can be far off."}, "notes": ["The gradients are for atoms at rest. Vzz is the tensor's principal value of largest size. A coupling is the size of eQVzz/h, for the isotope's tabulated quadrupole moment Q (Stone, IAEA, INDC(NDS)-0833, 2021).", "In our tests on five metals of lanthanides with 4f in the core, each relaxed in both codes, our DFT code's and VASP's gradients at atoms other than the lanthanide and Pt differed by up to a quarter, and small ones and their asymmetries by more.", "Any hyperfine field from the 4f moments of Pr is left out.", "The remaining notes are on the crystal's structure and ground state.", "Pr is calculated as trivalent, with its 4f electrons held in the core, so their moment and levels are left out. Its PAW file is pslibrary's, regenerated with an added f projector that was set by agreement with VASP."], "caution": "Some of these results are doubtful; see the notes after them.", "structure": {"cell": {"a": 8.079}, "sites": [["Pr", "2a", 0, 0, 0], ["Ru", "8c", 0.25, 0.25, 0.25], ["P", "24g", 0, 0.1436, 0.3581]], "relaxed_in": "r²SCAN", "starting_structure": "a calculated one from the Materials Project"}, "values": {"sites": {"Pr": {"Vzz_1e21_V_per_m2": 0.0}, "Ru": {"Vzz_1e21_V_per_m2": 7.58, "asymmetry": 0.0, "Vzz_axis": "along ⟨111⟩", "isotope": "101Ru", "quadrupole_coupling_size_MHz": 84.4, "highest_NQR_line_MHz": 25.3}, "P": {"Vzz_1e21_V_per_m2": -5.66, "asymmetry": 0.6}}}, "ground_state": {"method": "r²SCAN", "program": "our DFT code", "energy_above_hull_meV_per_atom": 12, "magnetic_order_without_4f_moments": "none"}, "notes_on_the_results": {"notes": ["Among the atoms of Ru, Vzz lies along 4 different directions.", "By Löwdin's projections, Ru's d orbitals hold 7.47 electrons, and dxy + dx²−y² − (dxz + dyz)/2 − dz² is −0.05, with z along the axis of Vzz. These counts move charge from anions to cations, so they compare only between sites with like neighbours, and to about 0.03 electron. A positive imbalance makes Vzz more positive, but uneven p orbitals, which aren't counted, often outweigh it.", "At P, a coarser mesh of k-points may change the gradient by up to a quarter, or by 0.04 × 10²¹ V/m² where it is small."]}, "run_times": {"this_property": ["Our DFT code, r²SCAN single point with electric field gradients (17 atoms, 9×9×9 k-mesh): 8 s on 16 vCPUs (AMD EPYC).", "Our DFT code, r²SCAN single point with electric field gradients (17 atoms, 7×7×7 k-mesh): 15 s on 4 vCPUs (AMD EPYC).", "Our DFT code, r²SCAN single point (17 atoms, 7×7×7 k-mesh): 19 s on 4 vCPUs (AMD EPYC).", "Together these used 4.4 vCPU-minutes."]}}